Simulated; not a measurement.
{"formula": "YPd4ZnAl2", "space_group": "R-3m", "property": "electric field gradients and quadrupole couplings", "method": {"name": "r²SCAN", "program": "our DFT code", "known_error": "In our tests on 74 crystals, 83 quadrupole couplings of various elements lay typically 10% from the measured ones, and within 25% four times in five, though small ones can be far off."}, "notes": ["The gradients are for atoms at rest. Vzz is the tensor's principal value of largest size. A coupling is the size of eQVzz/h, for the isotope's tabulated quadrupole moment Q (Stone, IAEA, INDC(NDS)-0833, 2021). A site's number counts its element's sites in the structure's order."], "caution": "Some of these results are doubtful; see the notes after them.", "structure": {"cell": {"a": 4.264, "c": 25.373}, "sites": [["Y", "3a", 0, 0, 0], ["Pd", "6c", 0, 0, 0.1319], ["Pd", "6c", 0, 0, 0.4018], ["Zn", "3b", 0, 0, 0.5], ["Al", "6c", 0, 0, 0.2394]], "relaxed_in": "r²SCAN", "starting_structure": "a calculated one from the Alexandria database"}, "values": {"sites": {"Y": {"Vzz_1e21_V_per_m2": -3.38, "asymmetry": 0.0}, "Pd1": {"Vzz_1e21_V_per_m2": 1.0, "asymmetry": 0.0, "isotope": "105Pd", "quadrupole_coupling_size_MHz": 16.0, "highest_NQR_line_MHz": 4.8}, "Pd2": {"Vzz_1e21_V_per_m2": 0.57, "asymmetry": 0.0, "isotope": "105Pd", "quadrupole_coupling_size_MHz": 9.13, "highest_NQR_line_MHz": 2.74}, "Zn": {"Vzz_1e21_V_per_m2": -0.16, "asymmetry": 0.0, "isotope": "67Zn", "quadrupole_coupling_size_MHz": 0.463, "highest_NQR_line_MHz": 0.139}, "Al": {"Vzz_1e21_V_per_m2": 2.11, "asymmetry": 0.0, "Vzz_axis": "along c (towards a neighbouring Pd)", "isotope": "27Al", "quadrupole_coupling_size_MHz": 7.49, "highest_NQR_line_MHz": 2.25}}}, "ground_state": {"method": "r²SCAN", "program": "our DFT code", "energy_above_hull_meV_per_atom": 68, "magnetic_order": "none"}, "notes_on_the_results": {"notes": ["By Löwdin's projections, Al's p orbital along the axis of Vzz holds 0.78 electrons, and the two across it 0.84 each on average. These counts move charge from anions to cations, so they compare only between sites with like neighbours, and to about 0.03 electron. In our tests an imbalance of under 0.2 electron followed the gradient poorly.", "The gradient at Pd1 and Pd2 is what is left of large parts that cancel. In our repeats of gradients over 0.3 × 10²¹ V/m² that passed our other checks, our DFT code's and VASP's sizes differed by over a quarter at 3 of 36 sites of Pd and 12 of 55 of Pt.", "At Y, Pd1, Pd2 and Zn, a coarser mesh of k-points may change the gradient by up to a quarter, or by 0.04 × 10²¹ V/m² where it is small."]}, "run_times": {"this_property": ["Our DFT code, r²SCAN single point with electric field gradients (8 atoms, 3,200 k-points): 18 s on 16 vCPUs (AMD EPYC).", "Our DFT code, r²SCAN single point with electric field gradients (8 atoms, 1,350 k-points): 21 s on 4 vCPUs (AMD EPYC).", "Our DFT code, r²SCAN single point (8 atoms, 722 k-points): 23 s on 4 vCPUs (AMD EPYC).", "Together these used 7.7 vCPU-minutes."]}}